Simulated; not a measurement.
{"formula": "NiRh3Ir12", "space_group": "P4/mmm", "property": "electric field gradients and quadrupole couplings", "method": {"name": "r²SCAN", "program": "dft", "known_error": "These runs use the DFT code's usual PAW data, as the ground state did."}, "notes": ["The gradients are for atoms at rest. Vzz is the tensor's principal value of largest size. A coupling is the size of eQVzz/h, for the isotope's tabulated quadrupole moment Q (Stone, IAEA, INDC(NDS)-0833, 2021). A site's number counts its element's sites in the structure's order.", "Spin–orbit coupling is left out, which can move the gradients at and beside Ir. In our tests it moved some heavy elements' by next to nothing, and Bi's in Bi₂Se₃ by over half.", "The gradients are those of the magnetic state, whose order, uneven filling of the orbitals or slight distortion can give a site a gradient or an asymmetry that the structure's symmetry forbids. Where it makes a site's atoms differ, the largest is given. An NQR line leaves out the hyperfine field of that order, which would split it.", "The remaining notes are on the crystal's structure and ground state.", "r²SCAN can give a metal moments that are too large, or that the real one lacks, and can choose the wrong order."], "caution": "Some of these results are doubtful; see the notes after them.", "structure": {"cell": {"a": 3.824, "c": 15.249}, "sites": [["Ni", "1a", 0, 0, 0], ["Rh", "1b", 0, 0, 0.5], ["Rh", "2g", 0, 0, 0.248], ["Ir", "1c", 0.5, 0.5, 0], ["Ir", "1d", 0.5, 0.5, 0.5], ["Ir", "2h", 0.5, 0.5, 0.2487], ["Ir", "4i", 0, 0.5, 0.1228], ["Ir", "4i", 0, 0.5, 0.3739]], "relaxed_in": "r²SCAN", "starting_structure": "a calculated one from the Alexandria database"}, "values": {"sites": {"Ni": {"Vzz_1e21_V_per_m2": null}, "Rh1": {"Vzz_1e21_V_per_m2": 0.09, "asymmetry": 0.0}, "Rh2": {"Vzz_1e21_V_per_m2": 0.42, "asymmetry": 0.0}, "Ir1": {"Vzz_1e21_V_per_m2": -6.81, "asymmetry": 0.0, "Vzz_axis": "along c", "isotope": "191Ir", "quadrupole_coupling_size_MHz": 134, "highest_NQR_line_MHz": 67.2}, "Ir2": {"Vzz_1e21_V_per_m2": -1.78, "asymmetry": 0.0, "Vzz_axis": "along c", "isotope": "191Ir", "quadrupole_coupling_size_MHz": 35.2, "highest_NQR_line_MHz": 17.6}, "Ir3": {"Vzz_1e21_V_per_m2": -1.87, "asymmetry": 0.0, "Vzz_axis": "along c", "isotope": "191Ir", "quadrupole_coupling_size_MHz": 36.9, "highest_NQR_line_MHz": 18.5}, "Ir4": {"Vzz_1e21_V_per_m2": -4.96, "asymmetry": 0.03, "Vzz_axis": "at right angles to c", "isotope": "191Ir", "quadrupole_coupling_size_MHz": 97.9, "highest_NQR_line_MHz": 49.0}, "Ir5": {"Vzz_1e21_V_per_m2": -2.26, "asymmetry": 0.18, "Vzz_axis": "at right angles to c", "isotope": "191Ir", "quadrupole_coupling_size_MHz": 44.5, "highest_NQR_line_MHz": 22.4}}}, "ground_state": {"method": "r²SCAN", "program": "dft", "energy_above_hull_meV_per_atom": 33, "magnetic_order": "ferromagnetic", "kind_of_order_is_decided_in_this_method": false}, "notes_on_the_results": {"notes": ["In 10²¹ V/m², Vzz comes out as −0.36 (asymmetry 0.00) at Ni. That isn't given as a value, since it changes much with the k-points.", "At Ir2, a coarser mesh of k-points changes the gradient by 11%.", "At Ir4, a coarser mesh of k-points changes the gradient by 7%.", "At Ir5, a coarser mesh of k-points changes the gradient by 16%.", "By Löwdin's projections in the DFT code, Ir1's d orbitals hold 7.89 electrons, and dxy + dx²−y² − (dxz + dyz)/2 − dz² is +0.07, with z along the axis of Vzz; Ir4's d orbitals hold 7.89 electrons, and dxy + dx²−y² − (dxz + dyz)/2 − dz² is +0.05, with z along the axis of Vzz; Ir5's d orbitals hold 7.85 electrons, and dxy + dx²−y² − (dxz + dyz)/2 − dz² is +0.02, with z along the axis of Vzz. These counts move charge from anions to cations, so they compare only between sites with like neighbours, and to about 0.03 electron. A positive imbalance makes Vzz more positive, but uneven p orbitals, which aren't counted, often outweigh it.", "The gradient at Ir1, Ir2, Ir3, Ir4 and Ir5 is less sure than the known error says.", "At Rh1 and Rh2, a coarser mesh of k-points may change the gradient by up to a quarter, or by 0.04 × 10²¹ V/m² where it is small.", "The remaining notes are on the crystal's structure and ground state.", "The magnetic order is undecided, since the lowest states are too close to rank with confidence."]}, "run_times": {"this_property": ["r²SCAN single point with electric field gradients (16 atoms, 864 k-points, spin-polarised): 2.7 min on 16 vCPUs (Intel Xeon).", "r²SCAN single point with electric field gradients on a coarser k-mesh as a check (16 atoms, 392 k-points, spin-polarised): 2.8 min on 4 vCPUs (Intel Xeon).", "r²SCAN single point (16 atoms, 1,152 k-points, spin-polarised): 2.3 min on 16 vCPUs (Intel Xeon).", "Together these used 91 vCPU-minutes."]}}